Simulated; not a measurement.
{"formula": "NbSeS", "space_group": "P6_3mc", "property": "Bader charges", "method": {"name": "r²SCAN+rVV10, with Bader's analysis of the density", "program": "our DFT code", "known_error": "In our tests on over 100 crystals, our DFT code's and VASP's mean charges of an element differed by 0.01 e in the median, and by about 0.3 e at most, in perchlorates, where our DFT code's match a calculation with all the electrons."}, "notes": ["A Bader charge is not an oxidation state: in a salt it's usually smaller, and in an alloy it also counts how the atoms share the space.", "Our own script averages the atoms' charges, and gives any maximum of the density on a bond between two like atoms of a non-metal or metalloid to those atoms.", "The remaining notes are on the crystal's structure and ground state.", "r²SCAN+rVV10 can choose the wrong magnetic order, or give one to a crystal that really has none."], "caution": "The crystal's structure or ground state is in some doubt; see the notes after the results.", "values": {"mean_charges_e": {"Nb": 1.63, "Se": -0.72, "S": -0.91}, "mean_basin_volumes_Å3": {"Nb": 13.2, "Se": 25.7, "S": 23.7}}, "structure": {"cell": {"a": 3.404, "c": 12.483}, "sites": [["Nb", "2a", 0, 0, 0], ["Se", "2b", "1/3", "2/3", 0.1375], ["S", "2b", "1/3", "2/3", 0.8793]], "relaxed_in": "r²SCAN+rVV10", "starting_structure": "a calculated one from the Open Quantum Materials Database"}, "ground_state": {"method": "r²SCAN+rVV10", "program": "our DFT code", "energy_above_hull_meV_per_atom": 10, "magnetic_order": "antiferromagnetic"}, "notes_on_the_results": {"notes": ["The remaining notes are on the crystal's structure and ground state.", "In its magnetic order, a distortion shifts atoms by up to 0.02 Å, which is averaged out in the structure that is given.", "Calculated moments can open a gap as narrow as this crystal's in one that is really a metal, as r²SCAN's do in TaSe₂, though a real gap may also be wider."]}, "run_times": {"this_property": ["Our DFT code, r²SCAN+rVV10 single point with Bader charges (24 atoms, 256 k-points, spin-polarised): 2.2 min on 16 vCPUs (AMD EPYC)."]}}